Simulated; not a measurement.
{"formula": "Ca6HfO8", "space_group": "Fm-3m", "property": "point defect", "of": {"defect": "La on Ca's site"}, "method": {"name": "r²SCAN supercell at one k-point, searched from several starting structures in PBEsol, corrected for its size, and set against HSE06's band edges", "program": "VASP 6.6.1, with our DFT code for the band edges and the permittivity, and pydefect 0.10.1 for the correction", "known_error": "Twenty donors' levels were 0.15 eV from measured ones on average, but the seven deeper than 0.1 eV were 0.4 off and the worst 1.4; formation energies were 0.5 eV off for Schottky and Frenkel pairs, nearly all in halides, and a like calculation of neutral oxygen vacancies was 0.8 eV off."}, "notes": ["Where La has a partly filled d or f shell, its levels are less sure, since r²SCAN misplaces such a shell.", "The remaining notes are on the crystal's structure and ground state.", "The gap in r²SCAN is typically 20 to 30% too narrow, by our tests."], "caution": "Some of these results are doubtful; see the notes after them.", "values": {"host_band_gap_eV": 5.85, "stable_charges": [1, 0], "further_charges_may_be_stable": true, "transition_levels": [{"charges": "+1/0", "above_valence_band_eV": null, "below_conduction_band_eV": null}], "formation_energy_with_fermi_level_at_valence_band_top_eV": {"+1": -3.74, "0": null, "-1": 7.27}, "formation_energy_with_fermi_level_in_mid_gap_eV": -0.82, "growth_for_these_energies": {"favours_the_defect": "most", "chemical_potentials_from_elements_at_0_K_eV": {"La": -0.48, "Ca": -0.53}, "in_equilibrium_with": ["the phases into which the crystal would decompose, in its place", "solid CaO from the Materials Project", "solid CaHfO₃ from the Materials Project", "solid Hf₆O (structure by analogy)", "solid La₂Hf₂O₇ from the Materials Project"]}, "unpaired_electrons": {"+1": 0, "0": 1}}, "structure": {"cell": {"a": 9.529}, "sites": [["Ca", "24d", 0, 0.25, 0.25], ["Hf", "4a", 0, 0, 0], ["O", "8c", 0.25, 0.25, 0.25], ["O", "24e", 0.2202, 0, 0]], "relaxed_in": "r²SCAN", "starting_structure": "a calculated one from the Materials Project"}, "ground_state": {"method": "r²SCAN", "program": "our DFT code", "energy_above_hull_meV_per_atom": 12, "magnetic_order": "none"}, "notes_on_the_results": {"notes": ["Charges from +1 to −3 were calculated, in a supercell of 60 atoms whose images lie 9.5 Å apart. There, at one mean-value k-point, away from Γ, VASP relaxed 20 defect structures with PBEsol, and then, with r²SCAN, the best at each charge that the defect held. A relaxation stops, often at its first step in the second functional, once it is predicted to gain under 4 meV more in the first or 8 meV in the second, and that gain is counted. One that runs out of steps may have up to 50 meV left. The size correction (after Kumagai and Oba) uses a static permittivity of 12.4.", "Aligned by the mean electrostatic potential, HSE06's valence-band top lies 0.72 eV below r²SCAN's, and its conduction-band bottom 0.39 eV above r²SCAN's, whose gap is 4.73 eV with the supercell's settings. These values leave out spin–orbit coupling, which narrows the ground state's gap by 0.04 eV. Unless it is said below, a deep level stays put while those edges move, so its depth changes by that edge's shift.", "It isn't known whether the defect can turn negative.", "At a charge of +1, it has 6 O at 2.41 Å, where Ca had 6 O at 2.39 Å. At a charge of 0 the defect has the localised electron. 40% of its orbital is on one La. The La's 6 bonds to O, of 2.41 Å, lengthen by between 0.03 and 0.06 Å.", "These energies put the crystal 12 meV per atom above its competing phases of other formulas, which is within the functional's error, so it is taken as level with them, which narrows the chemical potentials' range or fixes them.", "The following capture's numbers are only for information, and aren't settled, since the energy of one of its two charges isn't. At a charge of 0 the defect can capture a hole from the valence-band top, which frees 5.10 eV. The atoms then move, by 1.0 amu^½ Å in mass-weighted distance, and give 0.65 eV to phonons, so the emission peaks at 4.45 eV. Of that relaxation, 0.41 eV is the correction for the cell's size, mostly for the ions' polarisation beyond it. The motion and its forces are only those within the cell. By the forces that set off that motion, the phonons' mean energy is 61 meV, and so the Huang–Rhys factor is 11. That makes the band 0.47 eV wide at half its height in the cold, and 0.52 eV at 300 K. The two states' parabolas cross 7.6 eV up, which is the classical barrier to capture without light. Any error in HSE06's gap passes into these energies.", "At a charge of 0 the electron settles on La, whose empty 4f levels r²SCAN puts too low, so that charge's energy and levels aren't settled.", "These numbers aren't settled, and are only for information. With the Fermi level at the valence-band top, the formation energy came out at 1.36 eV at a charge of 0. A localised carrier's energy is from an orbital of the distorted cell without it, and moves with its band edge from r²SCAN to HSE06. Counted from the valence-band top, the runs put the level (+1/0) at 5.10 eV.", "O₂ is taken as no richer than at 1000 K and 1 bar, and all else is at 0 K. With the Fermi level less than 3.74 eV above the valence-band top its energy is below zero, so it would form until it had pushed the Fermi level back.", "Only the nearest neighbours are listed, so longer bonds may be left out. HSE06 often makes so wide a gap too narrow, by a few tenths of an eV or, in the widest, by over 2 eV, so levels may lie further from one edge or both than is given, and one just inside the true gap may be missed. The edges' error also passes into the formation energies of charged states, and of those with a shallow or localised carrier."]}, "run_times": {"this_property": ["Our DFT code, r²SCAN single point (15 atoms, 4×4×4 k-mesh): 7 s on 4 vCPUs (AMD EPYC).", "Our DFT code, HSE06 single point (15 atoms, 3×3×3 k-mesh): 24 s on 16 vCPUs (AMD EPYC).", "Our DFT code, r²SCAN single point with band energies (15 atoms, 5×5×5 k-mesh, bands at 4 k-points): 7 s on 4 vCPUs (AMD EPYC).", "Our DFT code, r²SCAN DFPT Γ-point phonons, permittivity and Born charges with their ground state (15 atoms, 4×4×4 k-mesh, further k-points of its own for the field's response): 23 s on 16 vCPUs (AMD EPYC).", "pydefect, finite-size charge corrections, 28 runs: 2 to 6 s each on 4 vCPUs (AMD EPYC), summing to 83 s.", "Its runs, timed or not, include those on the perfect crystal, and any on an element, but not those behind its hull of competing phases."]}}